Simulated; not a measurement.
{"property": "how strain changes a hop's barrier", "host": "zinc-blende ZnS", "formula": "ZnS", "defect": "an interstitial Mo", "symbol": "Mo_i", "method": "Plane-wave PAW DFT, in a supercell of 256 sites with one k-point away from Γ, Gaussian smearing of 0.01 eV and no symmetry, at 0 K and without vibrations, dispersion or spin–orbit coupling. The starts are the lowest form and the highest saddle of the lowest path for long-range travel that a search with elastic bands had found in r²SCAN, without strain and with an older build. r²SCAN relaxed the atoms to 0.005 eV/Å without strain, and to 0.01 at each strain of the series. The saddle, to twice those forces, came from a minimum-mode search that tested its curvature and order once but not its ends, and was mostly followed by relaxations across that mode and our own Newton steps along it. HSE06 and PBEsol each moved the atoms again, without strain. Each method has its own lattice and elastic constants, and its cutoff's middle is 450 eV in r²SCAN, 390 eV in HSE06 and 390 eV in PBEsol. Each relaxed cell was searched for lower electronic states, with an open shell's net spin held. A strained one starts from the unstrained structure and magnetic order, so another form may come lower under strain. Dipoles come from the stress less the perfect supercell's, averaged over the defect's own symmetry.", "known_error": "This kind missed its check against measurements. The main methods missed five measured migration volumes, all small, by 93% of their mean size on average. Only one was in a host with a gap, germanium, where r²SCAN has the right sign but over twice the size. No saddle's anisotropy was checked. A migration volume can depend on the supercell's size, mostly in oxides and Ge. In r²SCAN a larger supercell changed 13 of 77 migration volumes by over 10% and 0.5 Å³, with a median of 19% among those. Ten of them were among the 32 in oxides, and two among the five in Ge.", "definitions": "Strain and stress are positive in tension. The conventional cell's a lies along x and its b in the plane of x and y, and tensors are listed as xx, yy, zz, yz, xz and xy. The elastic dipole is minus the formation energy's slope in the strain, with the atoms' chemical potentials fixed. The relaxation volume is that energy's slope in the pressure, where 1 Å³ is 6.24 meV/GPa. It's the crystal's change of volume at a fixed number of sites. An atom's listed neighbours are only its nearest, and may leave out bonds that are over about a tenth longer. The barrier is the saddle's energy over the lowest form's, which needn't lie beside it, and leaves out the defect's formation. The migration dipole is the saddle's less the mean over the lowest form's orientations, and a positive migration volume means that pressure raises the barrier. Under biaxial strain the crystal is a film on the named plane with a free face, and under uniaxial stress a bar along the named direction with free sides, both by linear elasticity. Slopes are for the printed orientation under each equivalent plane or direction. The series takes at each sign the one that lowers the energy most, as if the defect could turn, and does so for the form and the saddle separately, so it gives the easiest copy of this hop, which needn't be enough for long-range travel. The barrier's slopes hold only while a strain splits the lowest form's orientations by less than kT.", "notes": ["By the search, a change of spin on the way could lower the barrier.", "This charge needn't be the stable one at a given Fermi level.", "In r²SCAN the search for lower electronic states lowered the saddle by 0.98 eV, and the values are for that lower state.", "At a biaxial strain of -2% in r²SCAN, the saddle may have changed its form, as an atom moved 0.59 Å.", "The series has no value for the saddle at a biaxial strain of -1%, since the search left this saddle.", "The series has no value for the saddle at a biaxial strain of +2%, since its run didn't finish."], "host_crystal": {"space_group": "F-43m", "a_b_c_Å": {"r²SCAN": [5.39, 5.39, 5.39], "HSE06": [5.425, 5.425, 5.425], "PBEsol": [5.357, 5.357, 5.357]}, "volume_per_atom_Å3": {"r²SCAN": 19.58, "HSE06": 19.96, "PBEsol": 19.21}, "bulk_modulus_GPa": {"r²SCAN": 79, "HSE06": 75, "PBEsol": 79}, "elastic_constants_in_r²SCAN_GPa": {"C11": 107, "C12": 64, "C44": 50}, "band_gap_eV": {"r²SCAN": 2.71, "HSE06": 3.28, "PBEsol": 2.09}, "gap_under_pressure_meV_per_GPa": {"r²SCAN": 58.5, "HSE06": 63.2, "PBEsol": 54.6}}, "lowest_form": {"charge": 0, "net_spin_μB": 0, "structure_in_r²SCAN": {"point_group_within_0.04_Å": "-43m", "in_words": "One Mo lies between the sites, with 4 Zn at 2.56 Å and 6 S at 2.70 Å.", "nearest_atoms_Å": ["Mo 0.00 0.00 0.00", "Zn 1.48 1.47 1.48", "Zn 1.48 -1.48 -1.48", "Zn -1.48 1.48 -1.48", "Zn -1.48 -1.48 1.48", "S 0.00 0.00 2.70", "S 0.00 0.00 -2.70", "S 0.00 -2.70 0.00", "S 2.70 0.00 0.00", "S -2.70 0.00 0.00", "S 0.00 2.70 0.00"]}, "Bader_charges_and_volumes_in_r²SCAN": "Mo +0.54 e and 16.8 Å³; the perfect host's S -0.97 e and 26.1 Å³; the perfect host's Zn +0.97 e and 13.1 Å³", "elastic_dipole_eV": {"r²SCAN": [5.1, 5.1, 5.1, 0.0, 0.0, 0.0], "HSE06": [4.1, 4.1, 4.1, 0.0, 0.0, 0.0], "PBEsol": [3.9, 3.9, 3.9, 0.0, 0.0, 0.0]}, "relaxation_volume_Å3": {"r²SCAN": 10.3, "HSE06": 8.8, "PBEsol": 7.8}}, "saddle": {"charge": 0, "net_spin_μB": 4, "structure_in_r²SCAN": {"point_group_within_0.04_Å": "m", "in_words": "One Mo lies between the sites, with 1 Zn at 2.40 Å, 2 S at 2.41 Å, 1 S at 2.78 Å and 2 Zn at 2.79 Å. One Zn has 1 S at 2.17 Å and 1 Mo at 2.40 Å, and lies 0.79 Å from a site of Zn, which in the perfect crystal has 4 neighbours at a mean 2.33 Å. The host's other largest moves are S by 0.62 Å, S by 0.50 Å and S by 0.50 Å. The largest moments, in μB, are 3.04 on Mo, 0.13 on S and 0.13 on S.", "nearest_atoms_Å": ["Zn 0.49 0.98 0.49", "Mo -0.49 -0.98 -0.49", "S 1.66 2.39 1.66", "S -1.70 -0.98 1.59", "S 1.59 -0.98 -1.70", "S -1.37 -3.47 -1.37", "Zn 0.02 -2.22 -2.94", "Zn -2.94 -2.22 0.02"]}, "Bader_charges_and_volumes_in_r²SCAN": "Mo +0.79 e and 17.4 Å³; Zn +0.42 e and 18.1 Å³", "elastic_dipole_eV": {"r²SCAN": [12.9, 14.1, 12.9, 3.0, -1.4, 3.0], "HSE06": [12.6, 12.8, 12.6, 2.9, -0.9, 2.9], "PBEsol": [11.5, 13.3, 11.5, 2.9, -1.2, 2.9]}, "relaxation_volume_Å3": {"r²SCAN": 27.2, "HSE06": 27.1, "PBEsol": 24.6}}, "hop": {"largest_moves_between_its_ends": "Mo by (1.7, -1.0, 1.0) Å", "barrier_eV": {"r²SCAN": 0.53, "HSE06": 0.41, "PBEsol": 1.1}, "migration_dipole_eV": {"r²SCAN": [7.9, 9.1, 7.9, 3.0, -1.4, 3.0], "HSE06": [8.5, 8.7, 8.5, 2.9, -0.9, 2.9], "PBEsol": [7.6, 9.4, 7.6, 2.9, -1.2, 2.9]}, "migration_volume_Å3": {"r²SCAN": 16.8, "HSE06": 18.3, "PBEsol": 16.7}, "slopes_of_the_barrier": {"meV_per_%_of_biaxial_strain": {"(0 0 1), (1 0 0)": {"r²SCAN": -75, "HSE06": -72, "PBEsol": -78}, "(0 1 0)": {"r²SCAN": -49, "HSE06": -67, "PBEsol": -38}}, "meV_per_%_of_strain_under_uniaxial_stress": {"[1 1 0], [0 1 1]": {"r²SCAN": -68, "HSE06": -65, "PBEsol": -69}, "[1 -1 0], [0 1 -1]": {"r²SCAN": -9, "HSE06": -8, "PBEsol": -11}, "[1 0 -1]": {"r²SCAN": -38, "HSE06": -43, "PBEsol": -31}, "[1 0 1]": {"r²SCAN": -12, "HSE06": -26, "PBEsol": -8}}}, "classical_rates_with_an_assumed_prefactor_of_1e13_per_s": {"at_400_°C": {"log10_of_hops_per_s": {"r²SCAN": 9.0, "HSE06": 9.9, "PBEsol": 4.8}, "factor_at_1_GPa_of_pressure": {"r²SCAN": 0.16, "HSE06": 0.14, "PBEsol": 0.17}, "range_of_the_methods_in_decades": 5.1}}}, "agreement_of_the_methods": "Each of the defect's volumes and slopes has 3 methods. Of the 9 that aren't close to zero, they agree on every sign, and their range is a median 24% of the largest size.", "series_in_r²SCAN": {"hydrostatic_pressure": {"volume_change_%": [-1.5, 0.0, 1.5], "pressure_GPa": [1.22, 0.0, -1.14], "lowest_form": {"change_in_formation_energy_meV": [78, 0, -74], "mean_distance_from_Mo_to_its_4_nearest_Zn_Å": [2.551, 2.557, 2.563]}, "saddle": {"change_in_formation_energy_meV": [202, 0, -198], "mean_distance_from_Mo_to_its_1_nearest_Zn_Å": [2.397, 2.404, 2.409]}, "barrier_eV": [0.655, 0.531, 0.407]}, "biaxial_strain_on_(0 0 1)_unless_another_is_named": {"strain_%": [-2.0, -1.0, 0.0, 1.0, 2.0], "stress_GPa": [-2.03, -0.98, 0.0, 0.92, 1.78], "volume_change_per_unit_strain": 0.8, "lowest_form": {"change_in_formation_energy_meV": [95, 44, 0, -38, -69], "mean_distance_from_Mo_to_its_4_nearest_Zn_Å": [2.551, 2.554, 2.557, 2.56, 2.564]}, "saddle": {"plane": ["(0 1 0)", null, null, "(0 0 1)", null], "change_in_formation_energy_meV": [228, null, 0, -114, null], "mean_distance_from_Mo_to_its_1_nearest_Zn_Å": [2.372, null, 2.404, 2.402, null]}, "barrier_eV": [0.665, null, 0.531, 0.455, null]}, "uniaxial_stress_along_[1 1 0]_unless_another_is_named": {"strain_%": [-1.0, 0.0, 1.0], "stress_GPa": [-0.99, 0.0, 0.96], "volume_change_per_unit_strain": 0.41, "lowest_form": {"change_in_formation_energy_meV": [20, 0, -22], "mean_distance_from_Mo_to_its_4_nearest_Zn_Å": [2.556, 2.557, 2.559]}, "saddle": {"direction": ["[1 -1 0]", null, "[1 1 0]"], "change_in_formation_energy_meV": [28, 0, -90], "mean_distance_from_Mo_to_its_1_nearest_Zn_Å": [2.407, 2.404, 2.408]}, "barrier_eV": [0.539, 0.531, 0.463]}}, "run_times": ["r²SCAN relaxation and search for lower states of the perfect supercell, in the DFT code (256 atoms): 191 s on 32 vCPUs (AMD EPYC).", "r²SCAN relaxation and search for lower states, in the DFT code (257 atoms): 984 s on 32 vCPUs (AMD EPYC 9755).", "r²SCAN relaxations and searches for lower states under strain of the perfect supercell, in the DFT code, 5 runs (256 atoms): 303 to 923 s each on 32 vCPUs (AMD EPYC, Intel Xeon).", "r²SCAN relaxations and searches for lower states under strain, in the DFT code (257 atoms): 5,824 s on 32 vCPUs (AMD EPYC 9755).", "r²SCAN saddle search and search for lower states, in the DFT code (257 atoms): 4,561 s on 32 vCPUs (AMD EPYC 9755).", "r²SCAN saddle searches and searches for lower states under strain, in the DFT code (257 atoms): 12,107 s on 32 vCPUs (Intel Xeon 6975P-C).", "HSE06 relaxation and search for lower states of the perfect supercell, in the DFT code (256 atoms): 50 s on one H200.", "HSE06 relaxation and search for lower states, in the DFT code (257 atoms): 156 s on one H100.", "HSE06 saddle search and search for lower states, in the DFT code (257 atoms): 92 s on one H100.", "PBEsol relaxation and search for lower states of the perfect supercell, in the DFT code (256 atoms): 278 s on 16 vCPUs (Intel Xeon).", "PBEsol relaxation and search for lower states, in the DFT code (257 atoms): 350 s on 16 vCPUs (Intel Xeon 6975P-C).", "PBEsol saddle search and search for lower states, in the DFT code (257 atoms): 3,245 s on 16 vCPUs (AMD EPYC 9755)."]}